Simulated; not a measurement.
{"formula": "Ca2Zn3Al5", "space_group": "Ibam", "property": "electric field gradients and quadrupole couplings", "method": {"name": "r²SCAN", "program": "dft", "known_error": "In our tests on 74 crystals, 83 quadrupole couplings of various elements lay typically 10% from the measured ones, and within 25% four times in five, though small ones can be far off."}, "notes": ["The gradients are for atoms at rest. Vzz is the tensor's principal value of largest size. A coupling is the size of eQVzz/h, for the isotope's tabulated quadrupole moment Q (Stone, IAEA, INDC(NDS)-0833, 2021). A site's number counts its element's sites in the structure's order."], "caution": "Some of these results are doubtful; see the notes after them.", "values": {"sites": {"Ca": {"Vzz_1e21_V_per_m2": 1.13, "asymmetry": 0.02, "isotope": "43Ca", "quadrupole_coupling_size_MHz": 1.11, "highest_NQR_line_MHz": 0.238}, "Zn1": {"Vzz_1e21_V_per_m2": -2.89, "asymmetry": 0.01, "isotope": "67Zn", "quadrupole_coupling_size_MHz": 8.53, "highest_NQR_line_MHz": 2.56}, "Zn2": {"Vzz_1e21_V_per_m2": -3.62, "asymmetry": 0.03, "isotope": "67Zn", "quadrupole_coupling_size_MHz": 10.7, "highest_NQR_line_MHz": 3.2}, "Al1": {"Vzz_1e21_V_per_m2": -1.15, "asymmetry": 0.15, "Vzz_axis": "along a", "isotope": "27Al", "quadrupole_coupling_size_MHz": 4.07, "highest_NQR_line_MHz": 1.22}, "Al2": {"Vzz_1e21_V_per_m2": -1.33, "asymmetry": 0.05, "Vzz_axis": "along a", "isotope": "27Al", "quadrupole_coupling_size_MHz": 4.73, "highest_NQR_line_MHz": 1.42}, "Al3": {"Vzz_1e21_V_per_m2": -1.49, "asymmetry": 0.0, "Vzz_axis": "along a (towards a neighbouring Zn)", "isotope": "27Al", "quadrupole_coupling_size_MHz": 5.29, "highest_NQR_line_MHz": 1.59}}}, "structure": {"cell": {"a": 11.343, "b": 11.718, "c": 5.854}, "sites": [["Ca", "8j", 0.2506, 0.127, 0], ["Zn", "4a", 0, 0, 0.25], ["Zn", "8j", 0.1406, 0.3767, 0], ["Al", "4b", 0.5, 0, 0.25], ["Al", "8g", 0, 0.2533, 0.25], ["Al", "8j", 0.1394, 0.8792, 0]], "relaxed_in": "r²SCAN", "starting_structure": "a calculated one from the Alexandria database"}, "ground_state": {"method": "r²SCAN", "program": "dft", "energy_above_hull_meV_per_atom": 18, "magnetic_order": "none"}, "notes_on_the_results": {"notes": ["By Löwdin's projections, Al1's p orbital along the axis of Vzz holds 1.08 electrons, and the two across it 0.82 each on average; Al2's p orbital along the axis of Vzz holds 0.95 electrons, and the two across it 0.78 each on average; Al3's p orbital along the axis of Vzz holds 1.04 electrons, and the two across it 0.91 each on average. These counts move charge from anions to cations, so they compare only between sites with like neighbours, and to about 0.03 electron. In our tests such counts followed large changes of a gradient, but not always those of about 10%.", "At Ca, Zn1 and Zn2, a coarser mesh of k-points may change the gradient by up to a quarter, or by 0.04 × 10²¹ V/m² where it is small."]}, "run_times": {"this_property": ["r²SCAN single point with electric field gradients, 2 runs (20 atoms): 11 s (288 k-points) and 21 s (540 k-points) on 16 vCPUs (AMD EPYC).", "r²SCAN single point (20 atoms, 288 k-points): 18 s on 16 vCPUs (AMD EPYC).", "Together these used 13 vCPU-minutes."]}}